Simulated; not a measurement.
{"film": "amorphous In–Ga–Zn oxide (In:Ga:Zn = 1:4:1)", "defect": "one added H", "method": "Plane-wave PAW DFT in VASP 6.6.1, with the potentials In_d, Ga_d_GW, Zn, O and H, at 450 eV, in a periodic amorphous cell of about 72 metal atoms, made self-consistent at the one k-point (¼, ¼, ¼). Each run begins with a rough one in PBEsol, which in a charged cell gives a BRMIX warning, as it starts from neutral atoms. Every run is a single point at a structure that r²SCAN relaxed in our DFT code, in a cell that a learned potential had quenched. A defect's structure is a minimum from a search about one site. It needn't be the lowest there, nor its charge the stable one. The cell has one defect for about 100 O, and a uniform background cancels any charge. Its O are matched to the perfect film's by the least movement, which also names any vacant site, and a distance from the defect is from the nearest of that site and its H. r²SCAN and LAK are meta-GGAs, and HSE06 is a screened hybrid. A shift is a core electron's binding energy, as XPS sees it, less its element's mean in the perfect cell. An initial-state shift has no hole, and is that of the depth of r²SCAN's 1s level, for the metals too. A shift with the hole comes from the cost in total energy of taking an electron from one atom's O 1s, In 3d, Ga 2p or Zn 2p shell and out of the cell, while the valence electrons relax, without spin, and the atoms and the other core electrons are held. That cost less the 1s level's depth is set against its mean over eight O, or two atoms of that metal, drawn at random from the perfect cell, and the difference is added to the initial-state shift. A defect's cell is aligned with the perfect one on the levels of the half of the atoms that lie furthest from the defect. The atoms described are any hydroxyl's O, the nearest metal to any H on metal and, where electrons are trapped, the nearby metal or pair of metals whose spheres gain most s electrons in r²SCAN. Beside an H, those must also match the metals that hold the electrons in our DFT code. If that leaves no O or no metal, the most changed one is added, which is that within 4 Å whose 1s level the defect moves most, up or down. In, Ga and Zn count as bonded to O within 2.65, 2.35 and 2.5 Å, and to H within 2.45, 2.2 and 2.25, and H to O within 1.3.", "film's_making": "The film is modelled by 8 cubic, periodic and stoichiometric cells of 174 atoms, with no surface and no hydrogen of their own. A learned potential cooled each from a melt, at 10 K/ps from 1,900 to 700 K, at no pressure. r²SCAN relaxed the cells to zero pressure, though a cube keeps a shear stress of about 1 GPa, and aged them: it put a vacancy (neutral, and +2) or a proton at each O, or a hydride beside each metal atom, relaxed, undid that and relaxed again, and kept any form that was over 0.04 eV lower with no O–O or metal–metal bond. A wider search can still find lower ones. A sputtered or ALD film isn't made so, and its structure may differ.", "known_errors": "An initial-state shift can have the wrong sign beside a defect: in our first 450 or so defects, r²SCAN's hole added 0.4 to 1.0 eV at a hydroxyl, and took 0.3 to 1.0 eV from a metal with trapped electrons, 0.2 ± 0.1 from a hydride's metal and 0.1 ± 0.2 from an O beside a vacancy. Beside a charged defect that was alone, with no free carriers, the shifts would be roughly 0.2 eV higher for each positive charge and lower for each negative one, which can be 100% of them, and that isn't added. The few drawn atoms leave the zero of the shifts with a hole unsure by about 0.04 eV, or 8% of a shift of 0.5 eV. In five defects' cells, a cutoff of 600 eV or four k-points moved r²SCAN's shifts by at most 0.01 eV, or 2% of their mean size. Between gases, such shifts were within about 5% of those of PySCF with all electrons, though each metal had only two or three gases. No larger cell was tried, and no second code has repeated a film.", "lab_check": "Against hydroxyls' measured O 1s shifts in eight crystalline hydroxides and oxyhydroxides, r²SCAN's were 14% (0.16 eV) off on average, mostly too small, which passes our bar of 25%. LAK's and HSE06's were 12% off. In amorphous InGaZnO₄, ZnGa₂O₄ and ZnAl₂O₄, seven separations of O 1s from a metal's line, less the same in that metal's own oxide, were 92% (0.23 eV) off in r²SCAN, which misses that bar, though the sources themselves scatter by 0.1 to 0.3 eV. The shifts of metal–metal bonds in GaSe and InSe had the right sign and were 33% too small, but are too few for a test. No shift at a vacancy or a hydride was checked.", "series": "XPS shifts: added H atoms in amorphous In–Ga–Zn oxide (In:Ga:Zn = 1:4:1)", "cell": {"name": "cell 2, site 112", "atoms_with_no_defect": "In12 Ga48 Zn12 O102", "side_Å": 12.82, "film's_density_g/cm³": 5.53}, "charge": "−1", "hydrogen_is": "a hydroxyl", "atoms_within_4_Å_of_the_defect_or_described_below,_by_their_numbers_in_this_cell,_xyz_in_Å": "H 174: 0.00 0.00 0.00; O 165: 0.11 0.95 -0.07; O 116: -0.48 -2.04 -0.48; O 99: 2.24 -0.68 -0.20; O 146: -1.55 0.22 1.81; Ga 38: 1.79 1.44 -0.80; Ga 22: -1.59 1.74 0.64; Ga 54: 1.17 -2.13 0.40; In 7: -1.41 -0.98 -2.14; O 86: -2.53 0.55 -0.95; O 102: 0.86 -1.78 2.16; In 6: 0.20 0.20 2.93; O 125: 1.74 1.32 2.20; O 104: 1.60 1.19 -2.59; O 112: -1.49 2.95 -0.81; Ga 18: 0.80 -0.31 -3.35; Ga 47: -2.92 -0.99 1.78; O 121: 1.31 3.34 -0.41; In 11: 3.38 0.23 1.44; O 152: -0.72 3.06 1.95; Zn 62: 1.30 3.11 1.62; O 157: 1.59 -2.00 -2.86; Ga 39: -1.45 -3.58 0.00; O 83: 3.53 1.58 -0.23; Ga 53: -2.56 2.02 -2.11; O 156: -2.62 -2.70 1.21", "about_this_form": ["Its H is bonded as at charge +1, and metals nearby trap the two further electrons. Except in Ga-rich films with no In, such forms nearly always lie over their site's form at +1 in HSE06, even with the Fermi level at the conduction edge.", "The film doesn't go back once this defect is undone, so its changes include a lasting rearrangement."], "atoms": [{"line": "O 1s of atom 165", "is": "a hydroxyl's O", "neighbours_(and_how_many_O_each_metal_has)": "Ga at 1.90 Å (5 O), Ga at 2.00 Å (6 O); H at 0.963 Å", "from_the_defect_Å": 0.96, "in_the_perfect_film": "Ga at 1.87 Å (4 O), Ga at 2.04 Å (6 O), In at 2.08 Å (5 O)", "moved_from_there_Å": 3.24, "initial-state_shift_in_r²SCAN_eV": 0.45, "of_which_the_change_from_the_perfect_film_eV": 0.47, "shift_with_the_hole_eV": {"r²SCAN": 1.13, "LAK": 1.26, "HSE06": 1.11}}, {"line": "In 3d of atom 7", "is": "a metal with a share of the trapped electrons", "neighbours": "O at 2.18, 2.19, 2.23 and 2.34 Å; nearest metal Ga at 2.60 Å", "from_the_defect_Å": 2.74, "in_the_perfect_film": "O at 2.08, 2.08, 2.11, 2.14 and 2.20 Å; nearest metal Ga at 2.96 Å", "moved_from_there_Å": 0.42, "s_electrons_gained_in_r²SCAN": 0.14, "initial-state_shift_in_r²SCAN_eV": 0.45, "of_which_the_change_from_the_perfect_film_eV": 0.23, "shift_with_the_hole_eV": {"r²SCAN": -0.06, "LAK": -0.02, "HSE06": -0.08}}, {"line": "Ga 2p of atom 18", "is": "a metal with a share of the trapped electrons", "neighbours": "O at 1.87, 1.89 and 1.93 Å; nearest metal In at 2.60 Å", "from_the_defect_Å": 3.46, "in_the_perfect_film": "O at 1.84, 1.87, 1.87 and 1.89 Å; nearest metal Ga at 3.01 Å", "moved_from_there_Å": 0.19, "s_electrons_gained_in_r²SCAN": 0.1, "initial-state_shift_in_r²SCAN_eV": 0.12, "of_which_the_change_from_the_perfect_film_eV": 0.0, "shift_with_the_hole_eV": {"r²SCAN": -0.41, "LAK": -0.46, "HSE06": -0.43}}], "other_atoms_within_4_Å": {"columns": "the atom (and its neighbours), its distance from the defect in Å, its initial-state shift in r²SCAN, and the change in that from the perfect film, in eV", "rows": ["O 116 (InGa2) 2.15 0.29 -0.17", "O 99 (In2Ga2) 2.35 0.16 -0.19", "O 146 (InGa2) 2.40 0.13 -0.35", "Ga 38 (5 O) 2.44 0.01 -0.22", "Ga 22 (6 O, was 4 O) 2.44 -0.11 -0.32", "Ga 54 (4 O) 2.46 0.15 -0.01", "O 86 (InGa3, was InGa2) 2.75 -0.14 0.34", "O 102 (InGa2) 2.93 -0.04 -0.07", "In 6 (5 O) 2.95 -0.10 -0.45", "O 125 (In2Zn, was In2GaZn) 3.10 -0.65 -0.88", "O 104 (Ga2Zn) 3.27 -0.13 -0.08", "O 112 (Ga3) 3.41 -0.28 -0.34", "Ga 47 (4 O) 3.56 0.06 -0.18", "O 121 (Ga2Zn2) 3.61 0.41 0.12", "In 11 (6 O) 3.68 -0.62 -0.31", "O 152 (Ga2Zn2) 3.70 0.45 -0.18", "Zn 62 (4 O, was 5 O) 3.74 0.04 -0.04", "O 157 (In2Ga) 3.84 -0.20 -0.07", "Ga 39 (5 O) 3.86 0.27 -0.15", "O 83 (In2Ga) 3.88 -0.44 0.10", "Ga 53 (5 O, was 6 O) 3.89 0.15 0.11", "O 156 (Ga2Zn) 3.95 -0.20 -0.10"]}, "initial-state_shifts_in_r²SCAN_of_the_cell's_101_O_other_than_a_hydroxyl's": {"mean_change_from_the_perfect_film_of_the_13_within_4_Å_eV": -0.14, "greatest_eV": {"here": 1.3, "at_the_same_sites_in_the_perfect_film": 1.29}, "number_over_+0.8_eV": {"here": 1, "at_the_same_sites_in_the_perfect_film": 1}}, "rough_addition_to_the_shifts_beside_the_defect_if_it_were_alone,_with_no_background_or_free_carriers,_as_a_point_charge_in_the_film's_calculated_static_permittivity_eV": -0.22, "mean_seconds_for_one_hole_on_16_vCPUs,_with_the_last_two_starting_from_r²SCAN's_orbitals": {"the start in PBEsol": 300, "r²SCAN": 469, "LAK": 482, "HSE06": 3132}, "run_times": ["r²SCAN ground state, with core levels and field gradients, in VASP, 2 runs (174 to 175 atoms): 726 to 871 s each on 16 vCPUs (AMD EPYC).", "single points with a core hole in r²SCAN, then LAK, then HSE06, in VASP, 3 runs (175 atoms): 3,547 to 5,512 s each on 16 vCPUs (AMD EPYC).", "LAK ground state, with core levels and field gradients, in VASP (175 atoms): 1,091 s on 16 vCPUs (AMD EPYC).", "HSE06 ground state, with core levels and field gradients, in VASP (175 atoms): 3,461 s on 16 vCPUs (Intel Xeon)."]}